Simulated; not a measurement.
{"material": "amorphous SiO₂/largely crystalline HfO₂ with an oxide layer of Mo, at 3.6×10¹⁴ cations/cm²", "family": "thinner and thicker dipole layers between amorphous silica and largely crystalline hafnia", "design": {"dopant": "Mo", "codopant": null, "share": 50, "cations": 4}, "added_cations_1e14_per_cm2": {"Mo": 3.63}, "method": "Learned potentials made this structure. NEP89 quenched the two films, and PET-MAD relaxed them, and then, with every mass set to 25 u, melted the middle of the stack at 5000 K, held it at 3200 K for 4.5 ps, cooled it to 1400 K in 9 ps and then to 100 K, and relaxed it. r²SCAN at 500 eV (PAW, Γ point, dipole correction) then relaxed it for up to 12 steps, towards 0.12 eV/Å. Atoms tagged 0 stayed where the potentials put them, and those tagged 2 moved as one body. The undoped stacks' and crystalline oxides' values were calculated beforehand in the DFT code, with the same PAW files. A threshold shift is the vacuum step of a blank, which is the same stack with a layer of HfO₂, less this stack's. The blank's layer has as many cations as this one. What HSE06 adds to the blank is taken from a blank with eight. No cell was tested for whether bonds still join the silica to the hafnia.", "check_against_measurements": "At this dose the method failed its check. With La, Al and Y, mean shifts from the blank were 0.165 V off, where predicting no shift gives 0.166, though the three came out in the measured order. From the stack with no layer, which wasn't the check's zero, they were 0.05 V off. The measured values were interpolated or scaled from other doses, and the other elements and quantities are unchecked at this one. No measured shift was compared for Mo.", "limits": "There is no silicon channel, gate metal or fixed charge, and the layer was put at the interface by hand. The potentials have no explicit long-range electrostatics. PET-MAD's energies favour large dipoles more than r²SCAN's do, so it probably exaggerates differences between layers. The slab's free faces can set its gap. The melt's height is fixed by an assumed volume for each oxide, which the added thickness mostly repeats.", "note": "This is one small glass. Its step scatters from glass to glass by 0.6 to 1.2 V, depending on the layer, so only the mean of many is a prediction. A state's shares are as the DFT code divides it among the atoms, and another division would give other shares.", "zero_of_the_shifts": "The blank only adds HfO₂ to HfO₂, which should shift nothing, yet its vacuum step lies 0.21 ± 0.05 V from that of the stack with no layer, for an unknown cause. So the zero of these shifts is unsure by about that much, and those from the blank were mostly more negative than the measured ones. This layer's mean shift is negative from the blank and positive from the stack with no layer, so the calculation doesn't show which way it moves a threshold.", "r2SCAN": {"vacuum_step_hafnia_less_silica_eV": -0.475, "slab_gap_eV": 1.328, "highest_filled_state_shares": {"Si": 0.0, "O": 0.94, "Hf": 0.06, "Mo": 0.0}, "lowest_empty_state_shares": {"Si": 0.01, "O": 0.37, "Hf": 0.03, "Mo": 0.6}, "threshold_shift_V": -0.859, "largest_force_left_eV_per_angstrom": 0.189, "dopants": {"Mo": {"effective_coordination_number": 3.91, "oxygen_bond_angstrom": 1.784, "share_of_its_oxygens_on_Si": 0.17, "share_of_its_oxygens_on_Hf": 0.61}}, "Si_O_Si_bridges": 45, "oxygens_on_one_Si": 6, "O_O_bonds": 0}, "structure_from_the_learned_potentials": {"cell_angstrom": [10.5, 10.5, 29.0], "elements": "Si O O Si Si O O O O Si O O O Si O Si O Si O O O O Si O Si Si Si Si O O Si O O O Si Si Si Si O O O O Si O O O Si O O O O O O O O Si O O O O O O O O O Si O Si O Si O Si O O O Hf O O Hf O Hf Hf Hf O O Hf Hf O Hf O O O Hf O Hf O O O O O Hf Hf O O Hf O Hf O O O O O O Hf Hf O O Hf O O O O O Hf O Hf O O O Hf O Hf O O O Hf Hf O O Hf O O O O Mo O O Mo O O O O O Mo O O O Mo O O", "tags": "0111101011101010110111000111001100110100100001010011111111011110001000012122112121212112222112111121222122111121111221221211222222122112121121211111111111111111", "positions_angstrom": [[6.169, 8.598, 8.591], [0.585, 10.453, 11.563], [9.75, 3.15, 9.854], [9.67, 9.999, 10.994], [9.086, 5.683, 13.184], [3.147, 6.063, 6.832], [3.36, 5.895, 11.192], [7.966, 6.501, 6.089], [5.509, 8.037, 9.969], [7.807, 8.591, 13.094], [1.699, 5.306, 16.137], [3.481, 0.656, 8.252], [7.746, 4.811, 13.621], [1.668, 5.991, 7.522], [6.387, 8.102, 12.468], [1.436, 3.488, 6.223], [2.57, 9.214, 12.685], [1.926, 0.19, 12.41], [7.749, 8.847, 8.783], [1.911, 3.851, 13.914], [5.078, 1.292, 10.251], [1.222, 7.243, 11.596], [9.06, 3.06, 6.569], [9.16, 4.525, 7.213], [2.323, 1.757, 8.44], [10.334, 3.925, 11.143], [4.518, 5.044, 11.909], [1.883, 6.155, 10.576], [2.502, 4.258, 5.21], [5.231, 5.897, 5.432], [8.744, 7.811, 9.488], [9.343, 5.07, 11.715], [0.892, 1.212, 8.961], [1.892, 6.64, 9.002], [6.349, 7.219, 11.091], [0.872, 2.585, 13.755], [6.396, 6.218, 6.576], [1.689, 7.869, 13.035], [6.425, 4.864, 7.513], [9.197, 1.808, 7.602], [8.68, 7.245, 13.286], [5.918, 7.503, 7.432], [6.14, 3.351, 6.936], [2.119, 2.193, 6.887], [5.834, 2.175, 8.006], [2.958, 2.766, 9.562], [3.899, 4.96, 5.86], [2.29, 6.589, 13.874], [10.445, 3.09, 5.628], [4.702, 3.563, 6.187], [0.563, 8.49, 14.026], [2.957, 1.163, 11.664], [1.145, 4.729, 10.669], [0.126, 2.843, 12.323], [5.86, 5.702, 11.293], [3.849, 2.192, 10.819], [4.388, 3.46, 11.65], [9.081, 0.65, 10.022], [7.493, 2.953, 6.054], [10.41, 5.488, 14.089], [7.884, 7.064, 10.625], [9.94, 8.658, 10.124], [5.948, 3.644, 15.607], [9.209, 6.753, 8.42], [0.376, 6.528, 6.602], [5.028, 0.92, 8.67], [8.584, 9.664, 12.163], [9.854, 1.72, 9.085], [5.696, 10.062, 8.17], [9.309, 6.097, 6.972], [1.32, 4.409, 7.583], [1.491, 5.31, 14.544], [7.39, 10.209, 21.972], [10.398, 2.562, 15.036], [2.136, 2.474, 23.738], [5.64, 3.845, 22.262], [5.738, 0.28, 16.315], [9.3, 7.528, 15.974], [3.892, 6.428, 23.365], [3.85, 8.78, 18.087], [2.14, 3.844, 22.265], [5.498, 10.045, 18.466], [9.139, 9.095, 22.265], [8.136, 1.628, 17.589], [5.643, 5.283, 23.789], [0.158, 7.353, 19.73], [1.908, 4.7, 18.076], [7.388, 7.683, 21.781], [0.392, 6.43, 23.365], [0.387, 7.682, 21.781], [9.14, 7.725, 23.738], [5.416, 9.018, 20.128], [0.318, 9.004, 15.908], [5.642, 0.033, 23.788], [9.327, 2.936, 16.607], [0.421, 0.755, 18.302], [10.21, 6.017, 17.963], [9.219, 3.526, 20.232], [2.137, 7.723, 23.74], [3.568, 3.682, 18.033], [2.139, 9.094, 22.266], [7.392, 6.43, 23.364], [3.885, 7.682, 21.782], [4.75, 5.224, 13.532], [0.39, 1.181, 23.363], [0.39, 10.208, 21.975], [2.127, 10.119, 18.537], [7.386, 9.683, 17.719], [1.994, 10.106, 16.303], [4.185, 9.513, 14.768], [0.386, 2.432, 21.779], [3.731, 1.697, 14.889], [9.403, 10.294, 16.222], [0.367, 2.265, 19.741], [9.21, 10.198, 18.565], [9.14, 0.033, 23.788], [3.883, 2.432, 21.779], [7.238, 5.656, 19.811], [0.392, 4.959, 21.976], [2.141, 0.032, 23.789], [1.966, 3.676, 20.049], [5.637, 2.475, 23.734], [0.41, 8.682, 17.964], [3.878, 7.51, 19.69], [2.143, 5.282, 23.79], [3.89, 1.181, 23.363], [9.137, 2.475, 23.734], [3.89, 4.958, 21.975], [5.638, 7.724, 23.737], [9.14, 3.846, 22.263], [9.124, 6.275, 20.241], [7.391, 1.181, 23.361], [3.889, 10.208, 21.975], [9.391, 8.935, 20.072], [8.634, 4.688, 16.013], [5.639, 9.096, 22.264], [3.933, 2.45, 19.521], [7.385, 2.434, 21.778], [5.809, 3.727, 20.181], [7.499, 2.544, 19.554], [9.141, 5.283, 23.788], [2.131, 6.386, 19.175], [7.391, 4.96, 21.973], [5.389, 6.333, 19.579], [3.755, 0.283, 15.797], [6.531, 6.347, 15.704], [5.749, 1.312, 19.375], [7.517, 0.17, 15.862], [1.465, 1.062, 13.71], [7.637, 6.964, 18.163], [2.08, 8.844, 20.127], [0.292, 3.365, 17.91], [7.794, 1.642, 15.053], [8.738, 6.22, 17.014], [2.325, 1.178, 19.84], [8.996, 1.087, 19.943], [3.79, 0.773, 17.832], [6.228, 5.006, 14.663], [7.675, 4.286, 18.406], [7.481, 9.384, 14.516]]}, "structure_after_r2SCAN": {"cell_angstrom": [10.5, 10.5, 29.0], "elements": "Si O O Si Si O O O O Si O O O Si O Si O Si O O O O Si O Si Si Si Si O O Si O O O Si Si Si Si O O O O Si O O O Si O O O O O O O O Si O O O O O O O O O Si O Si O Si O Si O O O Hf O O Hf O Hf Hf Hf O O Hf Hf O Hf O O O Hf O Hf O O O O O Hf Hf O O Hf O Hf O O O O O O Hf Hf O O Hf O O O O O Hf O Hf O O O Hf O Hf O O O Hf Hf O O Hf O O O O Mo O O Mo O O O O O Mo O O O Mo O O", "tags": "0111101011101010110111000111001100110100100001010011111111011110001000012122112121212112222112111121222122111121111221221211222222122112121121211111111111111111", "positions_angstrom": [[6.169, 8.598, 8.591], [0.574, 10.475, 11.61], [9.755, 3.147, 9.861], [9.677, 10.008, 11.007], [9.081, 5.71, 13.183], [3.147, 6.063, 6.832], [3.368, 5.888, 11.159], [7.966, 6.501, 6.089], [5.513, 8.039, 9.967], [7.799, 8.618, 13.104], [1.746, 5.245, 16.134], [3.481, 0.656, 8.252], [7.725, 4.856, 13.59], [1.668, 5.991, 7.522], [6.383, 8.12, 12.466], [1.436, 3.488, 6.223], [2.552, 9.227, 12.714], [1.913, 0.218, 12.471], [7.749, 8.847, 8.783], [1.846, 3.861, 13.884], [5.057, 1.274, 10.253], [1.235, 7.239, 11.59], [9.06, 3.06, 6.569], [9.16, 4.525, 7.213], [2.323, 1.757, 8.44], [10.325, 3.917, 11.166], [4.524, 5.044, 11.881], [1.88, 6.14, 10.576], [2.502, 4.258, 5.21], [5.231, 5.897, 5.432], [8.753, 7.82, 9.489], [9.365, 5.099, 11.716], [0.892, 1.212, 8.961], [1.892, 6.64, 9.002], [6.356, 7.233, 11.094], [0.774, 2.611, 13.823], [6.396, 6.218, 6.576], [1.673, 7.874, 13.033], [6.425, 4.864, 7.513], [9.197, 1.808, 7.602], [8.672, 7.27, 13.281], [5.918, 7.503, 7.432], [6.14, 3.351, 6.936], [2.119, 2.193, 6.887], [5.834, 2.175, 8.006], [2.959, 2.761, 9.56], [3.899, 4.96, 5.86], [2.272, 6.604, 13.893], [10.445, 3.09, 5.628], [4.702, 3.563, 6.187], [0.535, 8.501, 14.0], [2.931, 1.196, 11.702], [1.15, 4.709, 10.691], [0.055, 2.836, 12.359], [5.868, 5.714, 11.283], [3.837, 2.186, 10.828], [4.414, 3.461, 11.618], [9.087, 0.646, 10.018], [7.493, 2.953, 6.054], [10.394, 5.538, 14.12], [7.889, 7.075, 10.623], [9.948, 8.668, 10.13], [5.932, 3.785, 15.66], [9.209, 6.753, 8.42], [0.376, 6.528, 6.602], [5.028, 0.92, 8.67], [8.575, 9.678, 12.159], [9.854, 1.72, 9.085], [5.696, 10.062, 8.17], [9.309, 6.097, 6.972], [1.32, 4.409, 7.583], [1.481, 5.308, 14.551], [7.435, 10.025, 21.964], [10.304, 2.648, 15.106], [2.182, 2.29, 23.73], [5.686, 3.661, 22.255], [5.712, 0.242, 16.33], [9.29, 7.647, 15.94], [3.937, 6.245, 23.358], [3.892, 8.609, 18.089], [2.185, 3.66, 22.257], [5.516, 9.866, 18.461], [9.184, 8.911, 22.257], [8.15, 1.399, 17.646], [5.688, 5.099, 23.781], [0.217, 7.18, 19.717], [1.934, 4.528, 18.049], [7.434, 7.499, 21.773], [0.437, 6.246, 23.358], [0.432, 7.498, 21.773], [9.185, 7.541, 23.731], [5.446, 8.842, 20.114], [0.374, 9.032, 15.884], [5.687, -0.15, 23.78], [9.128, 2.957, 16.72], [0.469, 0.602, 18.302], [10.284, 5.989, 17.87], [9.206, 3.362, 20.228], [2.182, 7.54, 23.733], [3.583, 3.504, 18.048], [2.184, 8.91, 22.259], [7.437, 6.246, 23.357], [3.93, 7.498, 21.774], [4.701, 5.224, 13.5], [0.435, 0.997, 23.355], [0.435, 10.024, 21.967], [2.173, 9.939, 18.551], [7.405, 9.524, 17.664], [2.123, 10.038, 16.273], [4.205, 10.36, 14.36], [0.431, 2.248, 21.771], [3.411, 2.157, 15.495], [9.428, 10.277, 16.2], [0.393, 2.113, 19.725], [9.264, 10.041, 18.542], [9.185, -0.151, 23.781], [3.929, 2.248, 21.772], [7.325, 5.354, 19.726], [0.437, 4.775, 21.968], [2.186, -0.152, 23.781], [1.994, 3.493, 20.035], [5.682, 2.291, 23.726], [0.5, 8.578, 17.904], [3.959, 7.31, 19.688], [2.188, 5.098, 23.782], [3.936, 0.997, 23.356], [9.182, 2.291, 23.727], [3.936, 4.774, 21.967], [5.683, 7.541, 23.729], [9.186, 3.662, 22.255], [9.179, 6.067, 20.159], [7.436, 0.998, 23.354], [3.934, 10.024, 21.967], [9.452, 8.744, 20.021], [8.597, 4.758, 15.954], [5.685, 8.912, 22.256], [3.916, 2.241, 19.524], [7.431, 2.25, 21.77], [5.945, 3.582, 20.153], [7.522, 2.269, 19.596], [9.186, 5.1, 23.781], [2.191, 6.194, 19.162], [7.436, 4.777, 21.965], [5.499, 6.158, 19.586], [3.714, 0.547, 15.83], [6.412, 6.504, 15.552], [5.772, 1.104, 19.434], [7.515, 0.147, 15.928], [1.441, 1.1, 13.772], [7.625, 6.702, 18.086], [2.124, 8.65, 20.115], [0.256, 3.25, 17.918], [7.774, 1.687, 15.21], [8.839, 6.256, 16.914], [2.322, 0.986, 19.881], [9.061, 0.884, 19.966], [3.828, 0.652, 17.933], [6.198, 5.085, 14.623], [7.8, 3.904, 18.27], [7.478, 9.439, 14.51]]}, "run_times": ["melt and quench of 2 cells with the learned potential PET-MAD, 64 runs (160 atoms): 2,015 to 5,347 s each on 4 vCPUs (AMD EPYC, Intel Xeon).", "r²SCAN relaxation, 128 runs (160 atoms): 120 to 696 s each on 16 vCPUs (AMD EPYC, Intel Xeon).", "HSE06 single point, 4 runs (160 atoms): 704 to 788 s each on 16 vCPUs (AMD EPYC, Intel Xeon)."]}